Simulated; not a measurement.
{"formula": "MgCr2O4", "space_group": "Fd-3m", "property": "relaxed structure and ground state", "method": {"name": "r²SCAN", "program": "ABINIT 10.8.3", "in_general": "The crystal is relaxed with density functional theory in ABINIT, a plane-wave PAW code, using r²SCAN, a meta-GGA functional, with spin. DFT starts from a learned potential's guess (PET-MAD or PET-OMat) where that lies near the starting structure, and from the starting structure too where the guess goes far. A few collinear magnetic orders are tried wherever a moment survives, and the relaxation keeps the starting symmetry unless such an order lowers it. All this is at 0 K, for perfectly ordered crystals, without zero-point energy, spin–orbit coupling, a Hubbard U or long-range dispersion forces. ABINIT's PAW files are the JTH set, which was made with PBE.", "caveats": ["With this program's PAW files, the formation energies of some oxides, nitrides and fluorides lay 0.04 to 0.07 eV per atom from another program's in tests."]}, "values": {"volume_Å3_per_atom": 10.36, "density_g_per_cm3": 4.4, "formation_energy_eV_per_atom": -2.636, "band_gap_eV": 2.78, "least_direct_gap_eV": 2.78, "magnetic_order": "antiferromagnetic", "net_spin_moment_μB_per_formula_unit": 0.0, "largest_atomic_spin_moment_μB": 2.41}, "structure": {"origin_choice": 2, "cell": {"a": 8.341}, "sites": [["Mg", "8a", 0.125, 0.125, 0.125], ["Cr", "16d", 0.5, 0.5, 0.5], ["O", "32e", 0.2612, 0.2612, 0.2612]], "relaxed_in": "r²SCAN", "starting_structure": "a measured one from the Crystallography Open Database", "before_relaxation": {"space_group": "Fd-3m", "origin_choice": 2, "cell": {"a": 8.327}, "sites": [["Mg", "8a", 0.125, 0.125, 0.125], ["Cr", "16d", 0.5, 0.5, 0.5], ["O", "32e", 0.2589, 0.2589, 0.2589]]}}, "measured": ["Measured at an unlisted temperature: a = 8.329 Å (Tarantino et al., IUCrJ, 2016; COD 1543900). The relaxed volume is 0.4% larger. In the measured cell, the relaxed fractional coordinates put every atom within 0.01 Å of its measured place.", "The calculation began from the structure of COD 1533115 (Ehrenberg et al., Powder Diffraction 17, 230, 2002)."], "notes_on_the_results": {"notes": ["Relaxed MgCr₂O₄: space group Fd-3m, 14 atoms in the primitive cell, 10.36 Å³ per atom, 4.40 g/cm³", "Neighbours: Mg has 4 O at 1.97 Å [MgO₄ tetrahedron]. Cr has 6 O at 2.00 Å [CrO₆ octahedron, angles 85 to 95°]. O has 1 Mg at 1.97 Å and 3 Cr at 2.00 Å. The shortest Cr–Cr distance is 2.95 Å, Mg–Cr 3.46 Å and Mg–Mg 3.61 Å.", "Formation energy: −2.636 eV per atom, from hcp Mg (space group P6_3/mmc), antiferromagnetic bcc Cr (space group Im-3m) and O₂ molecules.", "Magnetism: antiferromagnetic, with no net moment. Spins are opposed in 2/3 of the Cr–Cr pairs at 2.95 Å. The spins form (210) layers 0.9 Å apart, two up and two down. The moments within atomic spheres, whose radii are about 0.4 of each atom's shortest bond and so grow with it, are Cr ±2.41 μB.", "This is the lowest state found from six collinear starts. On the structure relaxed from parallel spins, rougher runs with fewer k-points give the states these energies in meV per Cr, by the share of Cr–Cr pairs that are opposed: this order (2/3 at 2.96 Å and 1/3 at 5.12 Å), −33; 2/3 at 2.96 Å and 2/3 at 5.12 Å, −30; half at 2.96 Å and half at 5.12 Å, −23; 1/3 at 2.96 Å and 2/3 at 5.12 Å, −16.8; parallel, 0. With each relaxed and with the full k-points, this state lies 37 meV per Cr below parallel spins. The list leaves out the state without moments, which lies at +2288.", "This order strains the crystal by up to 0.4% and shifts atoms by up to 0.01 Å, which is averaged out in the structure above.", "Band gap (r²SCAN): 2.78 eV, direct. That is in the zone of the magnetic cell, which is twice as large as the crystal's primitive cell and folds its bands."]}, "run_times": {"this_calculation": ["The learned potential PET-OMat, first guess at the structure, which DFT may not use (14 atoms): 10 s on 4 vCPUs (Intel Xeon).", "ABINIT, r²SCAN single point, 10 runs: from 34 s (14 atoms, 3×3×3 k-mesh, light settings) to 25 min (28 atoms, 64 k-points, spin-polarised) on 16 vCPUs, summing to 63 min.", "The learned potential PET-OMat, finite-difference Hessian to precondition DFT's relaxation, 2 runs: 8 s (14 atoms) and 8 s (28 atoms) on 4 vCPUs (Intel Xeon).", "ABINIT, r²SCAN relaxation, 2 runs (3×3×3 k-mesh, spin-polarised): 4.4 min (14 atoms, 2 steps) and 32 min (28 atoms, 3 steps) on 16 vCPUs.", "ABINIT, r²SCAN single point with band energies (28 atoms, 64 k-points, bands at 95 k-points, spin-polarised): 70 min on 16 vCPUs (AMD EPYC).", "Together these used 45 vCPU-hours."]}}